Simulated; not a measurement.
{"formula": "Mg5Rh6In", "space_group": "Immm", "property": "orbital make-up of the electronic states", "method": {"name": "r²SCAN, with Löwdin's projections of the states", "program": "our DFT code", "known_error": "In our tests on 61 crystals, our DFT code and VASP agreed within 0.05 eV on a centre and 1 point on a share nine times in ten, but another choice of orbitals often changes a share by 10 to 60% of itself, and typically moves a centre by 0.1 eV, or by 0.3 for an early metal's d and 0.7 for a metal's p."}, "notes": ["Our DFT code projects the states on free atoms' orbitals, made orthogonal by Löwdin's method, and our own script averages over energy, so counts and shares are approximate.", "A shell's centre is the mean energy of the middle 80% of its filled states, over all its element's atoms, and its marks are the means around their 10% and 90% points. Its count includes its share of the bonds, so a formally empty shell has one too.", "Energies are from the Fermi level, and states are counted down to −12 eV, or −17 for In 5s and In 5p. A shell may have gaps between its marks, so its centre is a mean and needn't be a level. Weight in a distant band can pull a mark far out, and the centre too.", "Densities of states are of both spins, and are converged to about 5%, except beside narrow peaks and in dips. Those at the Fermi level are averaged over about 0.1 eV, so beside a steep edge they take in its tail.", "The rest of the states lies in shells that aren't named, such as most elements' outer s, or in no orbital, as between the atoms. Most metals' empty p shells aren't projected on, so their neighbours' counts and shares take in part of that weight.", "These states are calculated without spin–orbit coupling, which would split In 5p."], "structure": {"cell": {"a": 4.399, "b": 6.222, "c": 13.195}, "sites": [["Mg", "2a", 0, 0, 0], ["Mg", "4i", 0, 0, 0.3331], ["Mg", "4j", 0.5, 0, 0.1673], ["Rh", "4h", 0, 0.254, 0.5], ["Rh", "8l", 0, 0.248, 0.1676], ["In", "2d", 0.5, 0, 0.5]], "relaxed_in": "r²SCAN", "starting_structure": "a calculated one from the Alexandria database"}, "values": {"filled_shells": {"Rh 4d": {"electrons_per_atom": 8.8, "centre_eV": -1.78, "lower_mark_eV": -3.4, "upper_mark_eV": -0.6}, "In 5s": {"electrons_per_atom": 1.2, "centre_eV": -6.21, "lower_mark_eV": -7.6, "upper_mark_eV": -2.2}, "In 5p": {"electrons_per_atom": 2.3, "centre_eV": -3.24, "lower_mark_eV": -5.2, "upper_mark_eV": -0.7}}, "states_at_the_fermi_level_per_eV_per_atom": 0.42, "mean_states_per_eV_per_atom_in_ranges_from_the_fermi_level": {"−1.5 to 0 eV": 1.47, "−0.3 to 0 eV": 0.52, "0 to 0.3 eV": 0.4, "0 to 1.5 eV": 0.24}, "shares_at_the_fermi_level_percent": {"Rh 4d": 64, "In 5p": 8, "In 5s": 1, "the rest": 27}, "states_at_the_fermi_level_per_eV_per_atom_of_its_element": {"Rh 4d": 0.54, "In 5s": 0.075, "In 5p": 0.38}}, "ground_state": {"method": "r²SCAN", "program": "our DFT code", "energy_above_hull_meV_per_atom": 0, "magnetic_order": "none"}, "notes_on_the_results": {"notes": ["Within 1.5 eV of the Fermi level the density of states, per eV and atom and averaged over about 0.1 eV, is highest (2.35) at −1.00 eV. It stays above half of that from −1.73 to −0.38 eV, which reaches beyond those 1.5 eV. Within 1.5 eV of the Fermi level it is lowest (0.14) at +1.05 eV."]}, "run_times": {"this_property": ["Our DFT code, r²SCAN single point with density of states (12 atoms, 9×9×9 k-mesh, 16×16×16 k-mesh for the density of states): 54 s on 16 vCPUs (AMD EPYC)."]}}